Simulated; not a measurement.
{"formula": "Li3Ni2Co2O8", "space_group": "P-1", "property": "relaxed structure and formation energy", "method": {"name": "r²SCAN+U (U = 2.4 eV on Ni and 2.3 eV on Co)", "program": "dft", "known_error": "On oxides and halides with a U in our tests, it missed measured formation enthalpies by 0.03 eV per atom and volumes by 1% on average. Its competing phases and elements may have used any of our builds. Put on one zero, their energies agreed within 0.13 meV per atom in nine of ten, but about one magnetic run in fifty ended in another state."}, "notes": ["A learned potential took the relaxation's first steps, and DFT finished it. No distortion of lower symmetry was looked for, except any that an order of spins or orbitals brings, so the crystal may be unstable against one.", "The hull is built from a list of measured and predicted phases of these elements, in the same method. Most of those were relaxed by a learned potential and then loosely by DFT, which in a few left the potential's cell as it was.", "The energies of the metals with a U, and of O₂, F₂ and Cl₂, each have a shift that is fitted to measured formation enthalpies.", "A label such as Li1 counts that element's sites, in the structure's order.", "The formation energy is relative to bcc Li, Ni's fitted energy, Co's fitted energy and O₂'s fitted energy.", "In our tests on oxides, the gap in r²SCAN with a U missed measured ones by 0.5 eV on average, and was about as often too wide as too narrow.", "r²SCAN+U can choose the wrong magnetic order, or give one to a crystal that really has none."], "caution": "Some of these results are doubtful; see the notes after them.", "values": {"formation_energy_eV_per_atom": -1.422, "energy_above_hull_meV_per_atom": 63, "band_gap_eV": 0.48, "gap_is_direct": false, "least_direct_gap_eV": 0.66, "density_g_per_cm3": 4.8, "volume_Å3_per_atom": 8.85, "magnetic_order": "ferrimagnetic", "kind_of_order_is_decided_in_this_method": true, "net_moment_μB_per_formula_unit": 1.0, "dimensions_of_bonding": 3, "is_polar": false, "nearest_neighbours_Å": {"Co–O": 1.85, "Ni–O": 1.89, "Li–O": 2.02}, "neighbours": {"Li1": "6 O (2 at 2.08, 2 at 2.17 and 2 at 2.24 Å) [LiO₆ octahedron, angles 81 to 99°]", "Li2": "6 O (2 at 2.02, 2 at 2.03 and 2 at 2.07 Å) [LiO₆ octahedron, angles 81 to 99°]", "Li3": "6 O (2 at 2.02, 2 at 2.11 and 2 at 2.17 Å) [LiO₆ octahedron, angles 80 to 100°]", "Ni1": "6 O (2 at 2.01, 2 at 2.03 and 2 at 2.07 Å) [NiO₆ octahedron, angles 79 to 101°]", "Ni2": "6 O (2 at 1.89, 2 at 1.90 and 2 at 2.10 Å) [NiO₆ octahedron, uneven bonds, angles 81 to 99°]", "Co1": "6 O (4 at 1.85 and 2 at 1.90 Å) [CoO₆ octahedron, angles 85 to 95°]", "Co2": "6 O (2 at 1.87, 2 at 1.88 and 2 at 1.93 Å) [CoO₆ octahedron, angles 83 to 97°]", "O1": "1 Co at 1.85 Å, 2 Ni at 1.89 and 2.01 Å and 2 Li at 2.02 and 2.17 Å", "O2 and O3": "2 Co at 1.85 to 1.93 Å, 1 Ni at 2.07 to 2.10 Å and 2 Li at 2.02 to 2.17 Å", "O4": "1 Co at 1.88 Å, 2 Ni at 1.90 and 2.03 Å and 3 Li (1 at 2.03, 1 at 2.11 and 1 at 2.24 Å)"}, "shortest_distances_of_other_pairs_Å": {"Li–Ni": 2.81, "Co–Co": 2.81, "Li–Li": 2.86, "Li–Co": 2.86, "Ni–Co": 2.86, "Ni–Ni": 2.87}, "lowest_mixture_of_other_formulas": [{"formula": "LiNiCoO4", "space_group": "Imma", "share_of_atoms": 0.428, "formation_energy_eV_per_atom": -1.349, "structure_is_from": "the Materials Project"}, {"formula": "LiCoO2", "space_group": "R-3m", "share_of_atoms": 0.289, "formation_energy_eV_per_atom": -1.699, "structure_is_from": "the Materials Project"}, {"formula": "Li2NiO3", "space_group": "C2/m", "share_of_atoms": 0.2, "formation_energy_eV_per_atom": -1.604, "structure_is_from": "the Materials Project"}, {"formula": "Ni7O8", "space_group": "Fm-3m", "share_of_atoms": 0.083, "formation_energy_eV_per_atom": -1.166, "structure_is_from": "our own calculations"}], "energy_above_that_mixture_meV_per_atom": 63}, "structure": {"cell": {"a": 5.616, "b": 5.762, "c": 5.728, "alpha": 60.01, "beta": 60.45, "gamma": 61.28}, "sites": [["Li", "1a", 0, 0, 0], ["Li", "1e", 0.5, 0.5, 0], ["Li", "1f", 0.5, 0, 0.5], ["Ni", "1b", 0, 0, 0.5], ["Ni", "1c", 0, 0.5, 0], ["Co", "1g", 0, 0.5, 0.5], ["Co", "1h", 0.5, 0.5, 0.5], ["O", "2i", 0.2063, 0.2916, 0.2605], ["O", "2i", 0.2493, 0.714, 0.2872], ["O", "2i", 0.2493, 0.2693, 0.7204], ["O", "2i", 0.259, 0.7154, 0.74]], "relaxed_in": "r²SCAN+U (U = 2.4 eV on Ni and 2.3 eV on Co)", "before_relaxation": {"source": "a calculated one from the Materials Project", "space_group": "P-1", "cell": {"a": 5.679, "b": 5.738, "c": 5.77, "alpha": 60.55, "beta": 60.78, "gamma": 61.06}, "sites": [["Li", "1a", 0, 0, 0], ["Li", "1e", 0.5, 0.5, 0], ["Li", "1f", 0.5, 0, 0.5], ["Ni", "1b", 0, 0, 0.5], ["Ni", "1c", 0, 0.5, 0], ["Co", "1g", 0, 0.5, 0.5], ["Co", "1h", 0.5, 0.5, 0.5], ["O", "2i", 0.2086, 0.2762, 0.2686], ["O", "2i", 0.2412, 0.7239, 0.2879], ["O", "2i", 0.2439, 0.2798, 0.7166], ["O", "2i", 0.2548, 0.7252, 0.7425]]}}, "notes_on_the_results": {"notes": ["Through its 6 O, Li1 shares edges with 4 Li, 4 Ni and 2 Co, and corners with 6 Co. Through their 6 O, Li2 and Li3 each share edges with 4 Li, 2 Ni and 4 Co, and corners with 6 Ni. Through its 6 O, each Ni shares edges with 4 Li, 2 Ni and 4 Co, and corners with 6 Li. Through its 6 O, Co1 shares edges with 6 Li, 4 Ni and 2 Co. Through its 6 O, Co2 shares edges with 4 Li, 4 Ni and 2 Co, and corners with 6 Li.", "Another structure of this formula, one from the Materials Project in space group P-1 too, with much the same sites but 4% smaller in volume, lies 18 meV per atom below the crystal. That structure has a formation energy of −1.440 eV per atom and 8.5 Å³ per atom, and is listed with 15 atoms in its primitive cell. On its own mesh of k-points, that structure's gap is 0.3 eV in r²SCAN+U (a full calculation may find another magnetic order, and a gap that differs by about 1 eV).", "Occupations of the d shells' natural orbitals, out of 1 for each spin, with U = 2.3 eV on Co and 2.4 eV on Ni: Ni1, majority 1.00 × 3, 0.99, 0.97 and minority 1.00, 0.99 × 2, 0.18, 0.16; Ni2, majority 1.00 × 2, 0.99 × 2, 0.62 and minority 1.00, 0.99 × 2, 0.35, 0.24; Co1, majority 1.00 × 2, 0.99, 0.54, 0.53 and minority 0.99, 0.98, 0.50, 0.36, 0.22; Co2, majority 1.00 × 2, 0.99, 0.53, 0.52 and minority 0.99 × 2, 0.48, 0.34, 0.26.", "The electrons with a U may settle in several states, and this is the lowest that a search found in this cell.", "The band gap is indirect, from Γ to a point near k = (0.62, 0.39, 0.11). Both edges of the gap belong to the majority spin. The least direct gap within one spin lies at the zone-boundary point k = (0, 0.5, 0.5). Here k is in the reciprocal axes of the conventional cell."]}, "run_times": {"relaxation_and_ground_state": ["The learned potential PET-OMat, first guess at the structure, which DFT may not use (15 atoms): 8 s on 4 vCPUs (Intel Xeon).", "r²SCAN+U single point, 14 runs (15 atoms): from 11 s (108 k-points, light settings) to 62 s (4×4×4 k-mesh, spin-polarised) on 4 vCPUs, summing to 5.3 min.", "r²SCAN+U single point, 49 runs (spin-polarised): from 5 s (15 atoms, 108 k-points, light settings) to 2.9 min (15 atoms, 9×9×9 k-mesh) on 16 vCPUs, summing to 20 min.", "r²SCAN+U search for the lowest filling of the orbitals, 3 runs (15 atoms, 3×3×3 k-mesh, spin-polarised, light settings): 31 s to 8.2 min each on 4 vCPUs, summing to 14 min.", "r²SCAN+U relaxation, 11 runs: from 21 s (15 atoms, 7×7×7 k-mesh, spin-polarised, 2 steps) to 4.6 min (15 atoms, 294 k-points, spin-polarised, 16 steps) on 16 vCPUs, summing to 20 min.", "r²SCAN+U single point (15 atoms, 7×7×7 k-mesh, spin-polarised): 9.2 min on 16 vCPUs (Intel Xeon).", "r²SCAN+U single point with band energies, 2 runs (15 atoms, 7×7×7 k-mesh, spin-polarised): 25 s (bands at 487 k-points) and 31 s (bands at 59 k-points) on 16 vCPUs.", "Together these used 14 vCPU-hours."]}}